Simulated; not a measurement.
{"formula": "FeNi", "space_group": "Cm", "property": "relaxed structure and formation energy", "method": {"name": "r²SCAN", "program": "dft", "known_error": "On magnetic metals in our tests, it missed measured formation enthalpies by 0.08 eV per atom and volumes by 2% on average. Its competing phases and elements may have used any of our builds. Put on one zero, their energies agreed within 0.13 meV per atom in nine of ten, but about one magnetic run in fifty ended in another state."}, "notes": ["A learned potential took the relaxation's first steps, and DFT finished it. No distortion of lower symmetry was looked for, except any that an order of spins or orbitals brings, so the crystal may be unstable against one.", "The hull is built from a list of measured and predicted phases of these elements, in the same method. Most of those were relaxed by a learned potential and then loosely by DFT, which in a few left the potential's cell as it was.", "In our tests the cohesive energies of 22 transition metals missed by 0.4 eV per atom on average, and a compound carries its elements' errors in proportion.", "The states at the Fermi level are averaged over about 0.1 eV.", "A label such as Fe1 counts that element's sites, in the structure's order.", "The formation energy is relative to ferromagnetic bcc Fe and ferromagnetic fcc Ni.", "r²SCAN puts the magnetic metals Cr, Fe and Co too low in energy beside many of their compounds, so one that has been made can seem unstable, most of all where that element is among its competing phases. In our tests, the formation energies of CoSb, Co₂P, Zr₂Co, HfCo₂, FeGe, FeSi and Cr₃Si lay about 0.1 to 0.2 eV per atom above measured ones, but those of Pt's alloys with Cr or Fe (CrPt₃, FePt, FePt₃ and Fe₃Pt) lay about as far below.", "r²SCAN can give a metal moments that are too large, or that the real one lacks, and can choose the wrong order."], "values": {"formation_energy_eV_per_atom": -0.029, "energy_above_hull_meV_per_atom": 76, "cohesive_energy_eV_per_atom": 4.69, "band_gap_eV": 0.0, "states_at_fermi_level_per_eV_per_atom": 0.73, "unenhanced_sommerfeld_coefficient_mJ_per_K2_per_mol_of_atoms": 1.73, "density_g_per_cm3": 8.44, "volume_Å3_per_atom": 11.27, "magnetic_order": "ferromagnetic", "kind_of_order_is_decided_in_this_method": true, "net_moment_μB_per_formula_unit": 3.58, "dimensions_of_bonding": 3, "is_polar": true, "nearest_neighbours_Å": {"Fe–Ni": 2.44}, "neighbours": {"Fe1": "7 Ni at 2.44 to 2.59 Å and 5 Fe (2 at 2.54, 2 at 2.60 and 1 at 2.62 Å) [anticuboctahedron]", "Fe2": "7 Ni at 2.44 to 2.57 Å and 5 Fe (2 at 2.50, 2 at 2.54 and 1 at 2.62 Å) [anticuboctahedron]", "Fe3": "6 Ni at 2.45 to 2.66 Å and 6 Fe (2 at 2.50, 2 at 2.54 and 2 at 2.60 Å) [anticuboctahedron]", "Ni1": "6 Fe (3 at 2.48, 2 at 2.56 and 1 at 2.57 Å) and 6 Ni (2 at 2.50, 2 at 2.53 and 2 at 2.54 Å) [anticuboctahedron]", "Ni2": "7 Fe (4 at 2.44, 2 at 2.45 and 1 at 2.66 Å) and 5 Ni (2 at 2.53, 2 at 2.54 and 1 at 2.57 Å) [anticuboctahedron]", "Ni3": "7 Fe at 2.46 to 2.59 Å and 5 Ni (2 at 2.50, 2 at 2.54 and 1 at 2.57 Å) [anticuboctahedron]"}, "lowest_mixture_of_other_formulas": [{"formula": "FeNi3", "space_group": "Pm-3m", "share_of_atoms": 0.609, "formation_energy_eV_per_atom": -0.13, "structure_is_from": "the Materials Project"}, {"formula": "Fe8Ni", "space_group": "I4/mmm", "share_of_atoms": 0.391, "formation_energy_eV_per_atom": -0.044, "structure_is_from": "Alexandria"}], "energy_above_that_mixture_meV_per_atom": 68}, "measured": ["Measured on FeNi (tetrataenite, P4/mmm): density 8.275 g/cm³ (calculated from cell).", "Measured on FeNi (tetrataenite, P4/mmm): density 8.28 g/cm³.", "Measured on Fe0.5Ni0.5 (alloy, Fm-3m): saturation moment per atom 1.69 μB (experimental value quoted from Swartzendruber et al.).", "Measured on FeNi (alloy, Fm-3m): saturation moment per atom 1.64 μB (magnetic induction).", "Measured on Fe0.5Ni0.5 (alloy, Fm-3m): saturation moment per atom 1.56 μB (single crystal, 300 K, disordered, volume magnetization).", "Measured on FeNi (P4/mmm): volume 11.49 Å³/atom (diffraction)."], "structure": {"cell": {"a": 9.415, "b": 2.54, "c": 5.909, "beta": 106.93}, "sites": [["Fe", "2a", 0, 0, 0], ["Fe", "2a", 0.0505, 0, 0.5875], ["Fe", "2a", 0.3688, 0, 0.2666], ["Ni", "2a", 0.3337, 0, 0.6665], ["Ni", "2a", 0.6601, 0, 0.3279], ["Ni", "2a", 0.7146, 0, 0.9265]], "relaxed_in": "r²SCAN", "before_relaxation": {"source": "a calculated one from the Alexandria database", "space_group": "Cm", "cell": {"a": 9.431, "b": 2.502, "c": 5.971, "beta": 105.51}, "sites": [["Fe", "2a", 0, 0, 0], ["Fe", "2a", 0.059, 0, 0.6065], ["Fe", "2a", 0.3817, 0, 0.2786], ["Ni", "2a", 0.3353, 0, 0.6671], ["Ni", "2a", 0.6643, 0, 0.331], ["Ni", "2a", 0.7221, 0, 0.9409]]}}, "notes_on_the_results": {"notes": ["The crystal lies 76 meV per atom above another structure of this formula, a measured one (COD 9010017) in space group P4/mmm. That structure has a formation energy of −0.105 eV per atom and 11.2 Å³ per atom, and is listed with 2 atoms in its primitive cell. On its own mesh of k-points, that structure's gap is zero in r²SCAN."]}, "run_times": {"relaxation_and_ground_state": ["The learned potential PET-OMat, first guess at the structure, which DFT may not use (6 atoms): 12 s on 4 vCPUs (AMD EPYC).", "r²SCAN single point, 7 runs (6 atoms): from 19 s (144 k-points, spin-polarised) to 55 s (768 k-points, spin-polarised, light settings) on 4 vCPUs, summing to 4.3 min.", "r²SCAN single point, 22 runs (spin-polarised): from 9 s to 64 s (both of those: 12 atoms, 384 k-points, light settings) on 16 vCPUs, summing to 8.4 min.", "r²SCAN relaxation, 5 runs (spin-polarised): from 20 s (6 atoms, 648 k-points, 7 steps) to 52 s (12 atoms, 270 k-points, 12 steps) on 16 vCPUs, summing to 3.0 min.", "r²SCAN single point with band energies, 2 runs (6 atoms, 1,536 k-points, spin-polarised): 24 s (bands at 437 k-points) and 47 s (bands at 436 k-points) on 16 vCPUs.", "Together these used 3.7 vCPU-hours."]}}